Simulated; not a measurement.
{"formula": "Ca4Al6WO16", "space_group": "I-4", "property": "orbital make-up of the electronic states", "method": {"name": "r²SCAN, with Löwdin's projections of the states", "program": "our DFT code", "known_error": "In our tests on 61 crystals, our DFT code and VASP agreed within 0.05 eV on a centre and 1 point on a share nine times in ten, but another choice of orbitals often changes a share by 10 to 60% of itself, and typically moves a centre by 0.1 eV, or by 0.3 for an early metal's d and 0.7 for a metal's p."}, "notes": ["Our DFT code projects the states on free atoms' orbitals, made orthogonal by Löwdin's method, and our own script averages over energy, so counts and shares are approximate.", "A shell's centre is the mean energy of the middle 80% of its filled states, over all its element's atoms, and its marks are the means around their 10% and 90% points. Its count includes its share of the bonds, so a formally empty shell has one too.", "What a shell has below the lowest energy that is counted, as in the 2s bands of N, O and F, is left out, so its count can be short.", "Energies are from the valence-band top, and states are counted down to −12 eV. A shell may have gaps between its marks, so its centre is a mean and needn't be a level. Weight in a distant band can pull a mark far out, and the centre too.", "The shares of the highest filled and the lowest empty state are means over any states that are degenerate with them. Those within 0.3 eV can differ, since a flatter band nearby can outweigh that state.", "The empty d shell of Ca is projected on for the shares, and not for the counts.", "The d shell of Ca is wide enough to take in part of the neighbours' states, so its weight in the filled states can be too high.", "These states are calculated without spin–orbit coupling, which would split W 5d.", "The remaining notes are on the crystal's structure and ground state.", "In a wide-gap oxide of Ti, V, Nb, Ta, Mo or W, the gap in r²SCAN is typically 0 to 15% below the measured edge of absorption, by our tests."], "caution": "Some of these results are doubtful; see the notes after them.", "values": {"filled_shells": {"Al 3p": {"electrons_per_atom": 0.7, "centre_eV": -2.66, "lower_mark_eV": -4.0, "upper_mark_eV": -1.1}, "W 5d": {"electrons_per_atom": 3.2, "centre_eV": -3.86, "lower_mark_eV": -4.0, "upper_mark_eV": -3.4}, "O 2p": {"electrons_per_atom": 5.2, "centre_eV": -1.85, "lower_mark_eV": -4.1, "upper_mark_eV": -0.4}}, "shares_within_0.3_eV_of_the_valence_band_top_percent": {"O 2p": 95, "Ca 3d": 2, "Al 3p": 1, "the rest": 2}, "shares_within_0.3_eV_of_the_conduction_band_bottom_percent": {"Ca 3d": 8, "W 5d": 8, "O 2p": 5, "Al 3p": 3, "the rest": 77}, "shares_of_the_highest_filled_state_percent": {"O 2p": 97, "Ca 3d": 1, "the rest": 2}, "shares_of_the_lowest_empty_state_percent": {"Ca 3d": 6, "Al 3p": 1, "W 5d": 1, "the rest": 91}}, "structure": {"cell": {"a": 9.249, "c": 9.456}, "sites": [["Ca", "8g", 0.2137, 0.2494, 0.0164], ["Al", "2a", 0, 0, 0], ["Al", "2b", 0, 0, 0.5], ["Al", "8g", 0.0158, 0.2476, 0.7437], ["W", "2c", 0, 0.5, 0.25], ["O", "8g", 0.0153, 0.8434, 0.9024], ["O", "8g", 0.0209, 0.3448, 0.1412], ["O", "8g", 0.0688, 0.1496, 0.5942], ["O", "8g", 0.1484, 0.667, 0.7081]], "relaxed_in": "r²SCAN", "starting_structure": "a calculated one from the Alexandria database"}, "ground_state": {"method": "r²SCAN", "program": "our DFT code", "energy_above_hull_meV_per_atom": 35, "magnetic_order": "none"}, "notes_on_the_results": {"notes": ["The rest of the states lies in shells that aren't named, such as most elements' outer s, or in no orbital, as between the atoms. At the conduction-band bottom it is so large that the named shells are a poor description. Most metals' empty p shells aren't projected on, so their neighbours' counts and shares take in part of that weight."]}, "run_times": {"this_property": ["Our DFT code, r²SCAN single point with density of states, 2 runs (27 atoms, 4×4×4 k-mesh, 9×9×9 k-mesh for the density of states): 65 s each on 16 vCPUs (AMD EPYC).", "Of these, the runs added for the analysis of the shells (methods run: r²SCAN) used 17 vCPU-minutes.", "Of these, the runs added for the analysis of the band edges (methods run: r²SCAN) used 17 vCPU-minutes.", "A calculation may also rest on runs that weren't added for it."]}}